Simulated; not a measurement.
{"formula": "CaB2C2", "space_group": "I4/mcm", "property": "point defect", "of": {"defect": "Si on B's site"}, "method": {"name": "r²SCAN supercell at one k-point, searched from several starting structures in PBEsol, corrected for its size, and set against HSE06's band edges", "program": "VASP 6.6.1, with our DFT code for the band edges and the permittivity, and pydefect 0.10.1 for the correction", "known_error": "Twenty donors' levels were 0.15 eV from measured ones on average, but the seven deeper than 0.1 eV were 0.4 off and the worst 1.4; formation energies were 0.5 eV off for Schottky and Frenkel pairs, nearly all in halides, and a like calculation of neutral oxygen vacancies was 0.8 eV off."}, "notes": ["Charges from +1 to −1 were calculated, in a supercell of 80 atoms whose images lie 10.6 Å apart. There, at one mean-value k-point, away from Γ, VASP relaxed eight defect structures with PBEsol, and then, with r²SCAN, the best at each charge that the defect held. A relaxation stops, often at its first step in the second functional, once it is predicted to gain under 4 meV more in the first or 8 meV in the second, and that gain is counted. One that runs out of steps may have up to 50 meV left. The size correction (after Kumagai and Oba) uses a static permittivity of 16 to 20 by axis.", "Only the nearest neighbours are listed, so longer bonds may be left out."], "caution": "Some of these results are doubtful; see the notes after them.", "structure": {"cell": {"a": 5.346, "c": 7.391}, "sites": [["Ca", "4a", 0, 0, 0.25], ["B", "8h", 0.1385, 0.6385, 0], ["C", "8h", 0.3404, 0.8404, 0]], "relaxed_in": "r²SCAN", "starting_structure": "a calculated one from the Materials Project"}, "values": {"host_band_gap_eV": 1.0, "stable_charges": [1, 0], "transition_levels": [{"charges": "+1/0", "above_valence_band_eV": 0.97, "below_conduction_band_eV": 0.03, "kind": "shallow donor"}], "formation_energy_with_fermi_level_at_valence_band_top_eV": {"+1": 0.76, "0": 1.73}, "formation_energy_with_fermi_level_in_mid_gap_eV": 1.26, "growth_for_these_energies": {"favours_the_defect": "most", "chemical_potentials_from_elements_at_0_K_eV": {"Si": -0.55, "B": -0.7}, "in_equilibrium_with": ["solid CaB₂C₄ from our own calculations", "solid SiC from the Materials Project", "solid CaSi from the Materials Project"]}}, "ground_state": {"method": "r²SCAN", "program": "our DFT code", "energy_above_hull_meV_per_atom": 0, "magnetic_order": "none"}, "notes_on_the_results": {"notes": ["Aligned by the mean electrostatic potential, HSE06's valence-band top lies 0.26 eV below r²SCAN's, and its conduction-band bottom 0.05 eV above r²SCAN's, whose gap is 0.68 eV with the supercell's settings. Unless it is said below, a deep level stays put while those edges move, so its depth changes by that edge's shift.", "The level (+1/0) is shallow: no deeper state of its electron was found by a search that began in PBEsol, and a hydrogen-like model with a calculated band mass of 0.64 free-electron masses binds it by roughly 0.025 eV.", "At a charge of +1, it has 3 C at 1.69 to 1.73 Å, where B had 3 C at 1.53 to 1.60 Å.", "At a charge of −1 the extra electrons spread widely from each of the search's usual starting structures that settled in PBEsol, whose conduction band lies too low. So four distorted starting structures were relaxed again at a k-point where that band lies 0.34 eV higher. None gave a settled structure with those electrons localised in the gap. A DX centre isn't ruled out.", "The remaining notes are on the crystal's structure and ground state.", "At its size, the gap in r²SCAN is typically 20 to 40% too narrow, by our tests, and can be under half the real one."]}, "run_times": {"this_property": ["Our DFT code, r²SCAN single point (10 atoms, 5×5×5 k-mesh): 6 s on 4 vCPUs (AMD EPYC).", "Our DFT code, HSE06 single point with band energies (10 atoms, 5×5×5 k-mesh, bands at 6 k-points): 40 s on 16 vCPUs (AMD EPYC).", "Our DFT code, r²SCAN single point with band energies (10 atoms, 6×6×6 k-mesh, bands at 4 k-points): 8 s on 4 vCPUs (AMD EPYC).", "Our DFT code, r²SCAN DFPT Γ-point phonons, permittivity and Born charges with their ground state (10 atoms, 192 k-points, 9×9×9 k-mesh for the density and further k-points of its own for the field's response): 22 s on 16 vCPUs (AMD EPYC).", "pydefect, finite-size charge corrections, 7 runs: 2 to 3 s each on 4 vCPUs (AMD EPYC), summing to 15 s.", "Its runs, timed or not, include those on the perfect crystal, and any on an element, but not those behind its hull of competing phases."]}}